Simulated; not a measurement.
{"formula": "Na7PaO6", "space_group": "R3", "property": "band gap", "method": {"name": "HSE06, without phonons or spin–orbit coupling, but for the values that name the coupling", "program": "dft", "known_error": "In our three tests on gaps that end in an empty f level, HSE06 without spin–orbit coupling lay 0 to 1.1 eV above the measured optical gap."}, "notes": ["The change that spin–orbit coupling makes to the gap is from HSE06 made self-consistent with it.", "Coordinates of k are in the reciprocal axes of the conventional cell.", "The remaining notes are on the crystal's structure and ground state.", "Few compounds of Pa have been made, so a missing competing phase is likelier than usual."], "structure": {"cell": {"a": 6.553, "c": 16.127}, "sites": [["Na", "3a", 0, 0, 0], ["Na", "9b", 0.0084, 0.3999, 0.4569], ["Na", "9b", 0.0209, 0.7451, 0.5707], ["Pa", "3a", 0, 0, 0.3471], ["O", "9b", 0.0644, 0.6721, 0.0925], ["O", "9b", 0.0704, 0.3643, 0.9365]], "relaxed_in": "r²SCAN", "starting_structure": "a calculated one from the Alexandria database"}, "values": {"band_gap_eV": 4.38, "gap_type": "indirect", "valence_top_at": "zone-boundary point k = (0.5, 0, 0.5)", "conduction_bottom_at": "Γ", "least_direct_gap_eV": 4.65, "least_direct_gap_at": "Γ", "band_gap_with_spin_orbit_eV": 4.16, "least_direct_gap_with_spin_orbit_eV": 4.39}, "ground_state": {"method": "r²SCAN", "program": "dft", "energy_above_hull_meV_per_atom": 62, "band_gap_eV": 3.39, "band_gap_with_spin_orbit_eV": 3.19, "magnetic_order": "none"}, "run_times": {"this_property": ["HSE06 single point with band energies, 2 runs (14 atoms): 23 s (16 k-points, bands at 2 k-points) and 38 s (3×3×3 k-mesh, bands at 4 k-points) on 16 vCPUs (Intel Xeon).", "HSE06+SOC single point with band energies (14 atoms, 16 k-points, bands at 2 k-points): 88 s on 16 vCPUs (Intel Xeon).", "Together these used 40 vCPU-minutes."]}}